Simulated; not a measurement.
{"formula": "K4Pb3O8", "space_group": "R-3m", "property": "band gap", "method": {"name": "HSE06, without phonons or spin–orbit coupling, but for the values that name the coupling", "program": "dft", "known_error": "In our tests on 150 semiconductors to which it gave 1 to 4 eV, HSE06 missed the measured gap by 0.3 eV on average, and was up to about 1 eV too narrow in ionic ones."}, "notes": ["The change that spin–orbit coupling makes to the gap is from HSE06 made self-consistent with it."], "structure": {"cell": {"a": 6.838, "c": 19.762}, "sites": [["K", "3a", 0, 0, 0], ["K", "3b", 0, 0, 0.5], ["K", "6c", 0, 0, 0.3549], ["Pb", "9d", 0.5, 0, 0.5], ["O", "6c", 0, 0, 0.2262], ["O", "18h", 0.1468, 0.8532, 0.107]], "relaxed_in": "r²SCAN", "starting_structure": "a calculated one from the Alexandria database"}, "values": {"band_gap_eV": 1.93, "gap_type": "direct", "valence_top_at": "Γ", "conduction_bottom_at": "Γ", "least_direct_gap_eV": 1.93, "band_gap_with_spin_orbit_eV": 1.94, "least_direct_gap_with_spin_orbit_eV": 1.94}, "ground_state": {"method": "r²SCAN", "program": "dft", "energy_above_hull_meV_per_atom": 77, "band_gap_eV": 1.07, "band_gap_with_spin_orbit_eV": 1.09, "magnetic_order": "none"}, "run_times": {"this_property": ["HSE06 single point with band energies, 2 runs (15 atoms, bands at 1 k-point): 11 s (16 k-points) and 28 s (4×4×4 k-mesh) on 16 vCPUs (Intel Xeon).", "HSE06+SOC single point with band energies (15 atoms, 16 k-points, bands at 1 k-point): 36 s on 16 vCPUs (AMD EPYC 9R45).", "Together these used 20 vCPU-minutes."]}}